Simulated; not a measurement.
{"formula": "YMg2", "space_group": "Pnma", "property": "Bader charges", "method": {"name": "r²SCAN, with Bader's analysis of the density", "program": "our DFT code", "known_error": "In our tests on over 100 crystals, our DFT code's and VASP's mean charges of an element differed by 0.01 e in the median, and by about 0.3 e at most, in perchlorates, where our DFT code's match a calculation with all the electrons."}, "notes": ["Sites are numbered by element in the order of the structure's list, and are given only where an element's atoms differ by 0.05 e or more.", "A Bader charge is not an oxidation state: in a salt it's usually smaller, and in an alloy it also counts how the atoms share the space.", "Our own script averages the atoms' charges, and gives any maximum of the density on a bond between two like atoms of a non-metal or metalloid to those atoms.", "Electrons between the atoms, as in an electride, count as an atom's unless the density has a maximum there."], "structure": {"cell": {"a": 6.428, "b": 5.109, "c": 9.434}, "sites": [["Y", "4c", 0.176, 0.25, 0.0779], ["Mg", "4c", 0.0399, 0.25, 0.7333], ["Mg", "4c", 0.1707, 0.25, 0.4116]], "relaxed_in": "r²SCAN", "starting_structure": "a calculated one from the Alexandria database"}, "values": {"mean_charges_e": {"Y": 0.93, "Mg": -0.46}, "charges_of_unlike_sites_e": {"Mg1": 0.26, "Mg2": -1.19}, "mean_basin_volumes_Å3": {"Y": 24.0, "Mg": 26.7}}, "ground_state": {"method": "r²SCAN", "program": "our DFT code", "energy_above_hull_meV_per_atom": 28, "magnetic_order": "none"}, "notes_on_the_results": {"notes": ["The remaining notes are on the crystal's structure and ground state.", "The crystal lies 28 meV per atom above another structure of this formula, a measured one (COD 1538856) in space group P6_3/mmc."]}, "run_times": {"this_property": ["Our DFT code, r²SCAN single point with Bader charges (12 atoms, 280 k-points): 20 s on 16 vCPUs (Intel Xeon)."]}}